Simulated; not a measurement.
{"formula": "La2Sb", "space_group": "I4/mmm", "property": "surface energy and work function", "of": {"face": "(0 0 1)", "termination": "La, with Sb at 0.83 Å beneath it as cut"}, "method": {"name": "r²SCAN+rVV10 on a slab", "program": "dft", "known_error": "In our r²SCAN tests on four faces of Fe and Ni, work functions were 0.25 to 1.0 eV too low, and Fe's mean surface energy matched measurement; other magnets' are untested."}, "notes": ["The slab was started in the crystal's magnetic order, and no other was tried at the face.", "The surface stress is rough: in our test on one face of a metal, it went from 0.8 to 1.9 N/m with the mesh and the thickness.", "The cut breaks 18.9 La–La (4.12 Å) and 9.4 La–Sb (3.36 Å) bonds per nm², for the two new faces together.", "The slab is bare and stoichiometric. A learned potential (PET-OMat) chose its cut and starting positions, from which r²SCAN+rVV10 relaxed it. A reconstruction may have been missed, and no other thickness was tried.", "The values leave out spin–orbit coupling."], "caution": "The crystal's structure or ground state is in some doubt; see the notes after the results.", "values": {"surface_energy_J_per_m2": 0.8, "work_function_eV": 2.4, "tensile_surface_stress_averaged_over_directions_N_per_m": 0.4, "outer_atoms_move_out_from_slab_middle_A": {"La": -0.19}}, "structure": {"cell": {"a": 4.602, "c": 18.406}, "sites": [["La", "4c", 0, 0.5, 0], ["La", "4e", 0, 0, 0.1813], ["Sb", "4e", 0, 0, 0.3637]], "relaxed_in": "r²SCAN+rVV10", "starting_structure": "a measured one from the Crystallography Open Database", "slab": {"atoms": 12, "thickness_A": 18.4, "surface_cell": {"a": 4.6, "b": 4.6, "gamma": 90.0}}}, "ground_state": {"method": "r²SCAN+rVV10", "program": "dft", "energy_above_hull_meV_per_atom": 0, "magnetic_order": "ferromagnetic", "kind_of_order_is_decided_in_this_method": false}, "notes_on_the_results": {"notes": ["The remaining notes are on the crystal's structure and ground state.", "The magnetic order is undecided, since the lowest states are too close to rank with confidence. DFT often gives a metal weak moments that the real one lacks, so this one's may not be real."]}, "run_times": {"this_property": ["The learned potential PET-OMat, first guess at the structure, which DFT may not use (6 atoms): 7 s on 4 vCPUs (Intel Xeon).", "The learned potential PET-OMat, screening and relaxations of candidate slabs, 3 runs (at most 96 atoms): from 23 s (1 face) to 2.0 min (12 faces) on 16 vCPUs, summing to 3.0 min.", "r²SCAN+rVV10 relaxation in a fixed cell, 5 runs (spin-polarised, cell with vacuum): from 74 s (12 atoms, 64 k-points, 4 steps) to 19 min (48 atoms, 12 k-points, 12 steps) on 16 vCPUs (Intel Xeon), summing to 45 min.", "r²SCAN+rVV10 single point, 10 runs (spin-polarised): from 35 s (12 atoms, 144 k-points, cell with vacuum) to 13 min (36 atoms, 36 k-points, cell with vacuum) on 16 vCPUs, summing to 55 min.", "Together these used 27 vCPU-hours.", "These runs were for 5 cuts of its faces together."]}}